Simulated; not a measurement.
{"formula": "PbSnTe2", "space_group": "R3m", "property": "surface energy and band edges", "of": {"face": "(1 0 -1 1)", "terminations": ["half a plane of Sn, with Pb at 0.65 Å beneath it as cut", "half a plane of Sn, with Te at 1.59 Å beneath it as cut"]}, "method": {"name": "r²SCAN+rVV10 on a slab", "program": "dft"}, "notes": ["The cut leaves half of one plane on each side, and a face that ends in a whole plane can have very different values.", "The cut breaks 8.3 Sn–Te (3.03 to 3.33 Å) and 2.8 Pb–Te (3.10 Å) bonds per nm², besides 2.8 Pb–Te (3.60 Å) contacts, for the two new faces together.", "The slab's two sides differ, so its energy and stress are their means, and any pair of numbers is in the order of the terminations.", "The slab is bare and stoichiometric. A learned potential (PET-OMat) chose its cut.", "The values leave out spin–orbit coupling.", "The remaining notes are on the crystal's structure and ground state.", "Without spin–orbit coupling, the gap in r²SCAN+rVV10 of a compound of Pb, Bi or Po can be far wider than the real one, as it is in PbTe and Bi₂Te₃.", "With spin–orbit coupling a gap in r²SCAN+rVV10 is usually too narrow, so it needn't be nearer the real one than the gap without."], "caution": "Some of these results are doubtful; see the notes after them.", "structure": {"cell": {"a": 4.42, "c": 24.235}, "sites": [["Pb", "3a", 0, 0, 0], ["Sn", "3a", 0, 0, 0.172], ["Te", "3a", 0, 0, 0.5937], ["Te", "3a", 0, 0, 0.7713]], "relaxed_in": "r²SCAN+rVV10", "starting_structure": "a calculated one from the Alexandria database", "slab": {"atoms": 48, "thickness_A": 22.7, "surface_cell": {"a": 4.42, "b": 16.36, "gamma": 90.0}}}, "values": {"mean_surface_energy_J_per_m2": null, "ionisation_energy_eV": null, "electron_affinity_eV": null}, "ground_state": {"method": "r²SCAN+rVV10", "program": "dft", "energy_above_hull_meV_per_atom": 58, "magnetic_order": "none"}, "notes_on_the_results": {"notes": ["As cut, the slab seems to have an electric field inside, from a polar cut or from charge that passes between its sides, and it wasn't relaxed. Another termination of this face needn't have one. Such a field tilts a slab's levels, and makes its energy depend on its thickness. So its figures are unreliable, and none is given as a value.", "The remaining notes are on the crystal's structure and ground state.", "Another structure of this formula, one from the Materials Project in space group R-3m, lies 53 meV per atom below the crystal."], "on_the_method": {"known_error": "None applies, since it gives no value."}}, "run_times": {"this_property": ["The learned potential PET-OMat, first guess at the structure, which DFT may not use (4 atoms): 7 s on 4 vCPUs (Intel Xeon).", "The learned potential PET-OMat, screening and relaxations of candidate slabs, 6 runs (at most 128 atoms): from 18 s (1 face) to 3.3 min (12 faces) on 16 vCPUs, summing to 5.7 min.", "r²SCAN+rVV10 single point, 33 runs: from 15 s (12 atoms, 169 k-points, cell with vacuum) to 3.7 min (24 atoms, 91 k-points, cell with vacuum) on 16 vCPUs, summing to 31 min.", "r²SCAN+rVV10 single point, 18 runs: from 10 s (4 atoms, 245 k-points) to 1.7 min (4 atoms, 1,716 k-points) on 4 vCPUs (AMD EPYC), summing to 11 min.", "r²SCAN+rVV10 relaxation in a fixed cell, 9 runs (cell with vacuum): from 34 s (20 atoms, 15 k-points, 7 steps) to 78 s (40 atoms, 10 k-points, 8 steps) on 16 vCPUs (AMD EPYC), summing to 7.2 min.", "r²SCAN+rVV10 single point with band energies, 4 runs (21 k-points, bands at 21 k-points, cell with vacuum): from 43 s (28 atoms) to 1.7 min (40 atoms) on 16 vCPUs, summing to 4.9 min.", "r²SCAN+rVV10 single point with band energies, 2 runs (4 atoms, bands at 1 k-point): 6 s (108 k-points) and 8 s (196 k-points) on 4 vCPUs (AMD EPYC).", "HSE06 single point with band energies (4 atoms, 108 k-points, bands at 9 k-points): 20 s on 16 vCPUs (AMD EPYC).", "HSE06 single point, 4 runs (8 k-points, cell with vacuum): from 7.0 min (20 atoms) to 23 min (28 atoms) on 16 vCPUs (AMD EPYC), summing to 60 min.", "Together these used 30 vCPU-hours.", "These runs were for 13 cuts of its faces together."]}}